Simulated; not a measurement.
{"formula": "Ac5Os2O12", "space_group": "C2/m", "property": "relaxed structure and formation energy", "method": {"name": "r²SCAN", "program": "dft", "known_error": "On oxides and halides in our tests, it missed measured formation enthalpies by 0.07 eV per atom and volumes by 1% on average."}, "notes": ["A learned potential took the relaxation's first steps, and DFT finished it. No distortion of lower symmetry was looked for, except any that an order of spins or orbitals brings, so the crystal may be unstable against one.", "The values with spin–orbit coupling rest on a further run, with no atom moved and the spins started along c. All the others leave it out.", "The hull is built from a list of measured and predicted phases of these elements, in the same method. Most of those were relaxed by a learned potential and then loosely by DFT, which in a few left the potential's cell as it was.", "In our tests the cohesive energies of 22 transition metals missed by 0.4 eV per atom on average, and a compound carries its elements' errors in proportion.", "A label such as Ac1 counts that element's sites, in the structure's order.", "The formation energy is relative to fcc Ac, hcp Os and O₂ molecules.", "Our list of phases has no other structure of this formula, so none was compared.", "Actinium has no stable isotope, so this crystal is radioactive.", "Its gap is called direct or indirect in the zone of the magnetic cell, which is twice as large as the crystal's primitive cell and folds its bands.", "With spin–orbit coupling a gap in r²SCAN is usually too narrow, so it needn't be nearer the real one than the gap without.", "The magnetic orders were compared without spin–orbit coupling, which is strong on Os, and can change which is lowest.", "r²SCAN can choose the wrong magnetic order, or give one to a crystal that really has none."], "caution": "Some of these results are doubtful; see the notes after them.", "values": {"formation_energy_eV_per_atom": -2.82, "energy_above_hull_meV_per_atom": 71, "cohesive_energy_eV_per_atom": 6.4, "band_gap_eV": 0.34, "gap_is_direct": false, "least_direct_gap_eV": 0.36, "density_g_per_cm3": 9.07, "volume_Å3_per_atom": 16.46, "magnetic_order": "antiferromagnetic", "kind_of_order_is_decided_in_this_method": true, "net_moment_μB_per_formula_unit": 0.0, "formation_energy_with_spin_orbit_eV_per_atom": -2.823, "band_gap_with_spin_orbit_eV": 0.23, "dimensions_of_bonding": 3, "is_polar": false, "nearest_neighbours_Å": {"Os–O": 1.99, "Ac–O": 2.5}, "neighbours": {"Ac1": "6 O (4 at 2.50 and 2 at 2.58 Å) [AcO₆ octahedron, angles 72 to 108°]", "Ac2 and Ac3": "7 O at 2.50 to 2.66 Å", "Os": "6 O (2 at 1.99, 2 at 2.00 and 2 at 2.08 Å) and 1 Os at 2.56 Å [OsO₆ octahedron, angles 74 to 100°]", "O1": "2 Os at 2.00 Å (80° apart) and 1 Ac at 2.58 Å", "O2": "2 Os at 2.08 Å (106° apart) and 2 Ac at 2.57 Å", "O3": "1 Os at 1.99 Å and 3 Ac (1 at 2.50, 1 at 2.64 and 1 at 2.66 Å)", "O4": "4 Ac (3 at 2.50 and 1 at 2.52 Å)"}, "shortest_distances_of_other_pairs_Å": {"Ac–Os": 3.62, "Ac–Ac": 3.87}, "lowest_mixture_of_other_formulas": [{"formula": "Ac2OsO5", "space_group": "I4/m", "share_of_atoms": 0.561, "formation_energy_eV_per_atom": -2.828, "structure_is_by_analogy": true}, {"formula": "Ac3Os2O10", "space_group": "C2/m", "share_of_atoms": 0.263, "formation_energy_eV_per_atom": -2.552, "structure_is_by_analogy": true}, {"formula": "Ac2O3", "space_group": "P-3m1", "share_of_atoms": 0.175, "formation_energy_eV_per_atom": -3.6, "structure_is_from": "the Materials Project"}], "energy_above_that_mixture_meV_per_atom": 71}, "structure": {"cell": {"a": 13.536, "b": 5.893, "c": 8.228, "beta": 107.67}, "sites": [["Ac", "2a", 0, 0, 0], ["Ac", "4i", 0.3128, 0, 0.6644], ["Ac", "4i", 0.3121, 0, 0.1488], ["Os", "4h", 0, 0.2175, 0.5], ["O", "4i", 0.0011, 0, 0.6867], ["O", "4i", 0.5004, 0, 0.6515], ["O", "8j", 0.1535, 0.2414, 0.5748], ["O", "8j", 0.1561, 0.2504, 0.0792]], "relaxed_in": "r²SCAN", "before_relaxation": {"source": "a calculated one from the Alexandria database", "space_group": "C2/m", "cell": {"a": 13.401, "b": 6.234, "c": 8.093, "beta": 107.37}, "sites": [["Ac", "2a", 0, 0, 0], ["Ac", "4i", 0.309, 0, 0.6653], ["Ac", "4i", 0.3108, 0, 0.145], ["Os", "4h", 0, 0.2356, 0.5], ["O", "4i", 0.0008, 0, 0.6758], ["O", "4i", 0.4992, 0, 0.6593], ["O", "8j", 0.1545, 0.2531, 0.5755], ["O", "8j", 0.1556, 0.2496, 0.0796]]}}, "notes_on_the_results": {"notes": ["Through its 6 O, Ac1 shares edges with 2 Ac, and corners with 8 Ac (Ac–O–Ac 118 to 119°) and 4 Os. Through its 7 O, Ac2 shares edges with 6 Ac and 2 Os, and corners with 3 Ac and 2 Os. Through its 7 O, Ac3 shares edges with 7 Ac and 2 Os, and corners with 3 Ac. Through its 6 O, Os shares edges with 4 Ac and 2 Os, and corners with 4 Ac.", "Spin–orbit coupling changes the gap by at most a third, and on average narrows the direct gaps by under a third of the least one, so the bands are taken not to be inverted by it. Its band edges weren't searched for again with spin–orbit coupling, so its gap with that may be too wide.", "Without a U, the gap in r²SCAN of a compound with moments on an open d shell can be several times too narrow."]}, "run_times": {"relaxation_and_ground_state": ["The learned potential PET-MAD, first guess at the structure, which DFT may not use (19 atoms): 11 s on 4 vCPUs (Intel Xeon).", "r²SCAN single point, 2 runs (19 atoms): 53 s (72 k-points, light settings) and 2.2 min (36 k-points, spin-polarised) on 4 vCPUs (Intel Xeon).", "r²SCAN single point, 19 runs (spin-polarised): from 26 s (19 atoms, 72 k-points, light settings) to 9.4 min (38 atoms, 120 k-points) on 16 vCPUs (Intel Xeon), summing to 38 min.", "r²SCAN relaxation, 5 runs: from 1.8 min (19 atoms, 147 k-points, 7 steps) to 18 min (38 atoms, 36 k-points, spin-polarised, 6 steps) on 16 vCPUs, summing to 31 min.", "r²SCAN single point with band energies, 4 runs (38 atoms, spin-polarised): from 84 s (18 k-points, bands at 13 k-points) to 14 min (120 k-points, bands at 45 k-points) on 16 vCPUs (Intel Xeon), summing to 32 min.", "r²SCAN+SOC single point with band energies, with its SCF unconverged (38 atoms, 18 k-points, bands at 13 k-points): 43 min on 16 vCPUs (Intel Xeon).", "r²SCAN+SOC single point with band energies (38 atoms, 18 k-points, bands at 13 k-points): 38 min on 16 vCPUs (Intel Xeon).", "Together these used 49 vCPU-hours."]}}